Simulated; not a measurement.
{"formula": "Mg2Zn3Ga4", "space_group": "Fmmm", "property": "Bader charges", "method": {"name": "r²SCAN, with Bader's analysis of the density", "program": "our DFT code", "known_error": "In our tests on over 100 crystals, our DFT code's and VASP's mean charges of an element differed by 0.01 e in the median, and by about 0.3 e at most, in perchlorates, where our DFT code's match a calculation with all the electrons."}, "notes": ["Sites are numbered by element in the order of the structure's list, and are given only where an element's atoms differ by 0.05 e or more.", "A Bader charge is not an oxidation state: in a salt it's usually smaller, and in an alloy it also counts how the atoms share the space.", "Our own script averages the atoms' charges, and gives any maximum of the density on a bond between two like atoms of a non-metal or metalloid to those atoms.", "Electrons between the atoms, as in an electride, count as an atom's unless the density has a maximum there."], "values": {"mean_charges_e": {"Mg": 1.57, "Zn": -0.45, "Ga": -0.44}, "charges_of_unlike_sites_e": {"Zn1": -0.37, "Zn2": -0.49}, "mean_basin_volumes_Å3": {"Mg": 6.7, "Zn": 18.0, "Ga": 21.6}}, "structure": {"cell": {"a": 5.149, "b": 8.813, "c": 13.539}, "sites": [["Mg", "8i", 0, 0, 0.38], ["Zn", "4a", 0, 0, 0], ["Zn", "8e", 0.25, 0.25, 0], ["Ga", "16m", 0, 0.16, 0.1743]], "relaxed_in": "r²SCAN", "starting_structure": "a calculated one from the Alexandria database"}, "ground_state": {"method": "r²SCAN", "program": "our DFT code", "energy_above_hull_meV_per_atom": 83, "magnetic_order": "none"}, "run_times": {"this_property": ["Our DFT code, r²SCAN single point with Bader charges (9 atoms, 576 k-points): 23 s on 4 vCPUs (AMD EPYC)."]}}